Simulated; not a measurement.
{"formula": "Na3Li(SO4)2·6H2O", "space_group": "R3c", "property": "the elastic constants, and the bulk, shear and Young's moduli, in a hybrid", "method": {"name": "small strains in a hybrid, starting from the crystal as relaxed in PBE0", "program": "dft", "run_in": "PBE0", "as_run": ["The DFT code strained the relaxed crystal in PBE0. Its stresses are corrected for a coarse k-mesh by runs of r²SCAN."], "in_general": "The crystal is strained slightly along each independent direction, in the hybrid that relaxed it and its own magnetic order. Each cell's atoms are relaxed on a coarse k-mesh, and r²SCAN's change of stress on a fine one corrects for that, except in a magnetic or correlated insulator, or where a strain nearly closes r²SCAN's gap. The moduli are Hill's means at 0 K. The DFT code relaxes the crystal and each strained cell's atoms, and gives the stresses. Our own scripts combine them and fit the constants."}, "notes": ["The DFT code strained the relaxed crystal in PBE0. Its stresses are corrected for a coarse k-mesh by runs of r²SCAN."], "structure": {"cell": {"a": 8.455, "c": 30.338}, "sites": [["Na", "18b", 0.0271, 0.2659, 0], ["Li", "6a", 0, 0, 0.2585], ["H", "18b", -0.0025, 0.3222, 0.8744], ["H", "18b", 0.0409, 0.4367, 0.4575], ["H", "18b", 0.105, 0.3394, 0.4246], ["H", "18b", 0.1494, 0.4585, 0.2387], ["S", "6a", 0, 0, 0.1478], ["S", "6a", 0, 0, 0.3994], ["O", "6a", 0, 0, 0.1956], ["O", "6a", 0, 0, 0.4479], ["O", "18b", 0.0641, 0.1874, 0.3827], ["O", "18b", 0.1195, 0.4298, 0.2076], ["O", "18b", 0.1476, 0.4298, 0.4484], ["O", "18b", 0.1905, 0.4868, 0.2974]], "relaxed_in": "PBE0", "starting_structure": "a calculated one from the Open Quantum Materials Database"}, "values": {"bulk_modulus_in_GPa": 31, "shear_modulus_in_GPa": 15, "Young's_modulus_in_GPa": 40}, "notes_on_the_results": {"notes": ["Elastic constants in GPa (atoms relaxed under strains of about 1%, x along a and y in the plane of a and b): C₁₁ = 53.5, C₁₂ = 21.5, C₁₃ = 17.9, C₃₃ = 53.7, C₄₄ = 13.8, C₁₄ = −1.4.", "A polycrystal, by Hill's mean: bulk modulus 30.6 GPa, shear modulus 15.4 GPa, Young's modulus 39.6 GPa, Poisson's ratio 0.28.", "Held at the hybrid's lattice and not its own, and with its atoms relaxed, r²SCAN gives a bulk modulus of 29.2 GPa and a shear modulus of 15.0 GPa."]}, "run_times": {"this_calculation": ["r²SCAN relaxation in a fixed cell for the elastic constants, 5 runs (64 atoms, 36 k-points): from 23 s to 2.0 min (both of those: 6 steps) on 16 vCPUs, summing to 5.7 min.", "PBE0 relaxation in a fixed cell for the elastic constants, 4 runs (64 atoms, 4 k-points, 4 steps): 22 to 56 s each on 16 vCPUs, summing to 2.2 min.", "r²SCAN single point for the elastic constants, 4 runs (64 atoms, 4 k-points): 14 to 15 s each on 4 vCPUs (AMD EPYC), summing to 58 s.", "r²SCAN single point for the elastic constants, 4 runs (64 atoms, 36 k-points): 13 to 25 s each on 16 vCPUs, summing to 72 s.", "Together these used 2.5 vCPU-hours."]}}